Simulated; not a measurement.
{"formula": "WCl6", "space_group": "R-3", "property": "relaxed structure and ground state", "method": {"name": "r²SCAN+D3", "program": "dft", "in_general": "The crystal is relaxed with density functional theory in a plane-wave PAW code, using r²SCAN+D3, with spin. That is r²SCAN, a meta-GGA functional, with the D3(BJ) correction for dispersion forces. DFT starts from a learned potential's guess (PET-MAD or PET-OMat) where that lies near the starting structure, and from the starting structure too where the guess goes far. A few collinear magnetic orders are tried wherever a moment survives, and the relaxation keeps the starting symmetry unless such an order lowers it. All this is at 0 K, for perfectly ordered crystals, without zero-point energy, spin–orbit coupling or a Hubbard U. D3 adds an attraction between pairs of atoms, whose strength goes by their elements and their numbers of neighbours. It is used with Becke–Johnson damping and without its three-body term. D4 has one, but its pair terms differ too, since they depend on charges and have other fitted numbers. In the binding between layers, chains or molecules, that difference outweighed the triples in about half of 38 crystals that we compared. For some elements the pairs' strength can change abruptly with the number of neighbours, which put steps of up to 75 meV per atom in the energies of their measured crystals as we scaled the cells. Such steps turned up with Cr, Mn, Fe, Co, Ni, Ge, Mo, Tc, Ru, Pd, In, Sn, W, Re, Tl and Pb, though seldom with some of them."}, "notes": ["The dispersion term of r²SCAN+D3 can change abruptly with an atom's number of neighbours. As we scaled measured crystals' cells, this put steps of up to 8 meV per atom in the energies of some with W. We didn't check this crystal or its elements' references for such a step. One could make its cell and energy wrong."], "structure": {"cell": {"a": 6.096, "c": 16.713}, "sites": [["W", "3a", 0, 0, 0], ["Cl", "18f", 0.0049, 0.3093, 0.0792]], "relaxed_in": "r²SCAN+D3", "starting_structure": "a measured one from the Crystallography Open Database", "before_relaxation": {"space_group": "R-3", "cell": {"a": 6.088, "c": 16.68}, "sites": [["W", "3a", 0, 0, 0], ["Cl", "18f", 0, 0.295, 0.08]]}}, "values": {"volume_Å3_per_atom": 25.61, "density_g_per_cm3": 3.67, "formation_energy_eV_per_atom": -1.108, "band_gap_eV": 1.88, "least_direct_gap_eV": 1.95, "magnetic_order": "none"}, "measured": ["Measured at an unlisted temperature: a = 6.088 Å and c = 16.680 Å (Recueil des Travaux Chimiques des Pays-Bas et de la Belgique 62, 197, 1943; COD 1537510). Cells that old were often given in kX units, and so may be 0.2% too short. The relaxed volume is 0.5% larger. In the measured cell, the relaxed fractional coordinates put every atom within 0.08 Å of its measured place."], "notes_on_the_results": {"notes": ["Relaxed WCl₆: space group R-3, 7 atoms in the primitive cell, 25.61 Å³ per atom, 3.67 g/cm³", "Neighbours: W has 6 Cl at 2.29 Å [WCl₆ octahedron]. Cl has 1 W at 2.29 Å.", "The strongest bonds, judged by their lengths, form separate WCl₆ groups, and the shortest contact between those is Cl–Cl at 3.51 Å.", "Formation energy: −1.108 eV per atom, from bcc W (space group Im-3m) and Cl₂ molecules.", "Magnetism: no moments survive from a start with parallel spins.", "Band gap (r²SCAN+D3): 1.88 eV, indirect, from a point near k = (0.59, −0.41, 0.81) to Γ. The least direct gap is 1.95 eV, at Γ. Here k is in the reciprocal axes of the conventional cell."]}, "run_times": {"this_calculation": ["r²SCAN+D3 single point (7 atoms, 4×4×4 k-mesh, spin-polarised): 6 s on 4 vCPUs (AMD EPYC).", "r²SCAN+D3 relaxation (7 atoms, 4×4×4 k-mesh, 7 steps): 7 s on 4 vCPUs (AMD EPYC).", "r²SCAN+D3 relaxation (7 atoms, 6×6×6 k-mesh, 5 steps): 10 s on 16 vCPUs (Intel Xeon).", "r²SCAN+D3 single point with band energies, 3 runs (7 atoms, 4×4×4 k-mesh): from 4 s (bands at 15 k-points) to 7 s (bands at 81 k-points) on 4 vCPUs (AMD EPYC), summing to 17 s.", "s-dftd3, D3 dispersion energies at several volumes (7 atoms): 1 s on 4 vCPUs (AMD EPYC).", "Together these used 4.7 vCPU-minutes."]}}